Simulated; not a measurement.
{"formula": "NbO(PO4)", "space_group": "Pna2_1", "property": "Raman spectrum", "method": {"name": "harmonic modes at Γ, from force constants, Born charges and Raman tensors by perturbation theory in r²SCAN, with Placzek's formula for a powder's areas at 532 nm and 300 K, off resonance", "program": "The DFT code, with our own scripts for the modes, their symmetries and their areas", "known_error": "In our tests on 40 insulators, half of 110 measured Raman lines were met within 1.4%, and nine in ten within 7%; the line of largest area was the one that is measured strongest in 8 of 10 crystals (whose spectra we took from memory), and no efficiency was set against a measured one."}, "notes": ["Strongest means of largest area. Widths aren't calculated, and a narrow line may stand taller.", "Only a few kinds of bond are examined in naming a mode's motion, so it may also stretch others.", "Stability away from Γ wasn't calculated.", "The remaining notes are on the crystal's structure and ground state.", "The gap in r²SCAN is typically 20 to 30% too narrow, by our tests."], "caution": "Some of these results are doubtful; see the notes after them.", "values": {"lines_allowed_by_symmetry": 81, "strongest_line_cm-1": 1026, "strongest_line_percent_of_area": 13, "strongest_line_efficiency_1e-9_per_cm_per_sr": 180, "total_efficiency_1e-9_per_cm_per_sr": 1400, "lines": [{"frequency_cm-1": 48, "symmetry": "A2", "area_percent_of_strongest": null, "kinetic_energy_and_motion": "O 66%, Nb 22%"}, {"frequency_cm-1": 62, "symmetry": "A2", "area_percent_of_strongest": "<1", "kinetic_energy_and_motion": "O 72%, Nb 25%; turns PO₄ groups"}, {"frequency_cm-1": 74, "symmetry": "B1", "area_percent_of_strongest": 7, "kinetic_energy_and_motion": "O 97%; turns PO₄ groups"}, {"frequency_cm-1": 78, "symmetry": "A2", "area_percent_of_strongest": 11, "kinetic_energy_and_motion": "O 69%, Nb 27%"}, {"frequency_cm-1": 79, "symmetry": "A1", "area_percent_of_strongest": 53, "kinetic_energy_and_motion": "O 91%; turns PO₄ groups"}, {"frequency_cm-1": 97, "symmetry": "B1", "area_percent_of_strongest": "<1", "kinetic_energy_and_motion": "Nb 48%, O 43%"}, {"frequency_cm-1": 122, "symmetry": "B2", "area_percent_of_strongest": "<1", "kinetic_energy_and_motion": "O 87%; turns PO₄ groups"}, {"frequency_cm-1": 130, "symmetry": "B1", "area_percent_of_strongest": "<1", "kinetic_energy_and_motion": "O 79%"}, {"frequency_cm-1": 141, "symmetry": "B2", "area_percent_of_strongest": "<1", "kinetic_energy_and_motion": "O 92%; turns PO₄ groups"}, {"frequency_cm-1": 144, "symmetry": "A2", "area_percent_of_strongest": "<1", "kinetic_energy_and_motion": "O 61%, Nb 35%"}, {"frequency_cm-1": 146, "symmetry": "A1", "area_percent_of_strongest": 40, "kinetic_energy_and_motion": "Nb 66%, P 18%, O 16%"}, {"frequency_cm-1": 150, "symmetry": "A1", "area_percent_of_strongest": 2, "kinetic_energy_and_motion": "O 55%, Nb 43%"}, {"frequency_cm-1": 155, "symmetry": "A1", "area_percent_of_strongest": 12, "kinetic_energy_and_motion": "O 87%"}, {"frequency_cm-1": 177, "symmetry": "A1", "area_percent_of_strongest": 1, "kinetic_energy_and_motion": "O 98%"}, {"frequency_cm-1": 179, "symmetry": "A2", "area_percent_of_strongest": "<1", "kinetic_energy_and_motion": "O 94%"}, {"frequency_cm-1": 193, "symmetry": "B2", "area_percent_of_strongest": 2, "kinetic_energy_and_motion": "O 66%, Nb 24%; shifts PO₄ groups"}, {"frequency_cm-1": 193, "symmetry": "A2", "area_percent_of_strongest": "<1", "kinetic_energy_and_motion": "O 97%; turns PO₄ groups"}, {"frequency_cm-1": 205, "symmetry": "A1", "area_percent_of_strongest": 5, "kinetic_energy_and_motion": "O 84%"}, {"frequency_cm-1": 216, "symmetry": "B1", "area_percent_of_strongest": "<1", "kinetic_energy_and_motion": "O 92%"}, {"frequency_cm-1": 217, "symmetry": "A2", "area_percent_of_strongest": 13, "kinetic_energy_and_motion": "O 42%, Nb 35%, P 23%; shifts PO₄ groups"}, {"frequency_cm-1": 218, "symmetry": "B2", "area_percent_of_strongest": "<1", "kinetic_energy_and_motion": "O 80%"}, {"frequency_cm-1": 225, "symmetry": "B2", "area_percent_of_strongest": 2, "kinetic_energy_and_motion": "O 73%, Nb 25%"}, {"frequency_cm-1": 238, "symmetry": "A1", "area_percent_of_strongest": 24, "kinetic_energy_and_motion": "O 87%"}, {"frequency_cm-1": 245, "symmetry": "B1", "area_percent_of_strongest": "<1", "kinetic_energy_and_motion": "O 78%, Nb 15%"}, {"frequency_cm-1": 248, "symmetry": "B2", "area_percent_of_strongest": 1, "kinetic_energy_and_motion": "O 51%, Nb 48%"}, {"frequency_cm-1": 263, "symmetry": "B1", "area_percent_of_strongest": "<1", "kinetic_energy_and_motion": "O 68%, Nb 26%"}, {"frequency_cm-1": 282, "symmetry": "A2", "area_percent_of_strongest": 19, "kinetic_energy_and_motion": "O 68%, Nb 21%"}, {"frequency_cm-1": 283, "symmetry": "B2", "area_percent_of_strongest": 2, "kinetic_energy_and_motion": "O 85%"}, {"frequency_cm-1": 289, "symmetry": "B1", "area_percent_of_strongest": 2, "kinetic_energy_and_motion": "O 67%, Nb 32%"}, {"frequency_cm-1": 294, "symmetry": "B1", "area_percent_of_strongest": 2, "kinetic_energy_and_motion": "O 67%, Nb 31%"}, {"frequency_cm-1": 294, "symmetry": "A2", "area_percent_of_strongest": 2, "kinetic_energy_and_motion": "O 90%"}, {"frequency_cm-1": 295, "symmetry": "A1", "area_percent_of_strongest": "<1", "kinetic_energy_and_motion": "O 99%"}, {"frequency_cm-1": 304, "symmetry": "A1", "area_percent_of_strongest": 30, "kinetic_energy_and_motion": "O 65%, Nb 22%; shifts PO₄ groups"}, {"frequency_cm-1": 315, "symmetry": "B1", "area_percent_of_strongest": 10, "kinetic_energy_and_motion": "Nb 48%, O 46%"}, {"frequency_cm-1": 316, "symmetry": "B2", "area_percent_of_strongest": 43, "kinetic_energy_and_motion": "O 57%, Nb 39%"}, {"frequency_cm-1": 334, "symmetry": "A2", "area_percent_of_strongest": 8, "kinetic_energy_and_motion": "Nb 50%, O 48%"}, {"frequency_cm-1": 354, "symmetry": "B2", "area_percent_of_strongest": 23, "kinetic_energy_and_motion": "O 62%, Nb 34%"}, {"frequency_cm-1": 362, "symmetry": "A1", "area_percent_of_strongest": 2, "kinetic_energy_and_motion": "O 97%; bends PO₄ groups"}, {"frequency_cm-1": 364, "symmetry": "B1", "area_percent_of_strongest": 4, "kinetic_energy_and_motion": "O 77%"}, {"frequency_cm-1": 366, "symmetry": "B2", "area_percent_of_strongest": 5, "kinetic_energy_and_motion": "O 67%, Nb 22%"}, {"frequency_cm-1": 369, "symmetry": "A1", "area_percent_of_strongest": 66, "kinetic_energy_and_motion": "Nb 70%, O 29%"}, {"frequency_cm-1": 378, "symmetry": "A2", "area_percent_of_strongest": 1, "kinetic_energy_and_motion": "O 94%; bends PO₄ groups"}, {"frequency_cm-1": 388, "symmetry": "A2", "area_percent_of_strongest": 10, "kinetic_energy_and_motion": "O 57%, Nb 33%"}, {"frequency_cm-1": 406, "symmetry": "B2", "area_percent_of_strongest": 1, "kinetic_energy_and_motion": "O 97%; bends PO₄ groups"}, {"frequency_cm-1": 417, "symmetry": "A1", "area_percent_of_strongest": 7, "kinetic_energy_and_motion": "O 92%; bends PO₄ groups"}, {"frequency_cm-1": 417, "symmetry": "B1", "area_percent_of_strongest": 2, "kinetic_energy_and_motion": "O 98%; bends PO₄ groups"}, {"frequency_cm-1": 426, "symmetry": "B1", "area_percent_of_strongest": "<1", "kinetic_energy_and_motion": "O 96%; bends PO₄ groups"}, {"frequency_cm-1": 431, "symmetry": "B2", "area_percent_of_strongest": "<1", "kinetic_energy_and_motion": "O 91%"}, {"frequency_cm-1": 433, "symmetry": "A2", "area_percent_of_strongest": 9, "kinetic_energy_and_motion": "O 74%, Nb 24%; bends PO₄ groups"}, {"frequency_cm-1": 520, "symmetry": "A2", "area_percent_of_strongest": "<1", "kinetic_energy_and_motion": "O 99%; stretches Nb–O"}, {"frequency_cm-1": 526, "symmetry": "A1", "area_percent_of_strongest": "<1", "kinetic_energy_and_motion": "O 99%; stretches Nb–O"}, {"frequency_cm-1": 574, "symmetry": "A1", "area_percent_of_strongest": 5, "kinetic_energy_and_motion": "O 56%, P 42%; bends PO₄ groups"}, {"frequency_cm-1": 579, "symmetry": "B1", "area_percent_of_strongest": "<1", "kinetic_energy_and_motion": "O 51%, P 44%; bends PO₄ groups"}, {"frequency_cm-1": 583, "symmetry": "A1", "area_percent_of_strongest": 2, "kinetic_energy_and_motion": "O 59%, P 39%; bends PO₄ groups"}, {"frequency_cm-1": 587, "symmetry": "B2", "area_percent_of_strongest": "<1", "kinetic_energy_and_motion": "O 54%, P 43%; bends PO₄ groups"}, {"frequency_cm-1": 590, "symmetry": "A2", "area_percent_of_strongest": 2, "kinetic_energy_and_motion": "O 55%, P 40%; bends PO₄ groups"}, {"frequency_cm-1": 590, "symmetry": "B2", "area_percent_of_strongest": "<1", "kinetic_energy_and_motion": "O 56%, P 40%; bends PO₄ groups"}, {"frequency_cm-1": 592, "symmetry": "A2", "area_percent_of_strongest": "<1", "kinetic_energy_and_motion": "O 62%, P 35%; bends PO₄ groups"}, {"frequency_cm-1": 597, "symmetry": "B1", "area_percent_of_strongest": 1, "kinetic_energy_and_motion": "O 61%, P 32%; bends PO₄ groups"}, {"frequency_cm-1": 599, "symmetry": "B2", "area_percent_of_strongest": "<1", "kinetic_energy_and_motion": "O 56%, P 35%; bends PO₄ groups"}, {"frequency_cm-1": 607, "symmetry": "A2", "area_percent_of_strongest": "<1", "kinetic_energy_and_motion": "O 60%, P 37%; bends PO₄ groups"}, {"frequency_cm-1": 614, "symmetry": "A1", "area_percent_of_strongest": 2, "kinetic_energy_and_motion": "O 54%, P 35%; bends PO₄ groups"}, {"frequency_cm-1": 618, "symmetry": "B1", "area_percent_of_strongest": "<1", "kinetic_energy_and_motion": "O 58%, P 34%; bends PO₄ groups"}, {"frequency_cm-1": 765, "symmetry": "B1", "area_percent_of_strongest": "<1", "kinetic_energy_and_motion": "O 86%; stretches Nb–O"}, {"frequency_cm-1": 788, "symmetry": "B2", "area_percent_of_strongest": "<1", "kinetic_energy_and_motion": "O 85%; stretches Nb–O"}, {"frequency_cm-1": 970, "symmetry": "A1", "area_percent_of_strongest": 48, "kinetic_energy_and_motion": "O 63%, P 37%; stretches P–O antisymmetrically"}, {"frequency_cm-1": 970, "symmetry": "B1", "area_percent_of_strongest": "<1", "kinetic_energy_and_motion": "O 64%, P 36%; stretches P–O antisymmetrically"}, {"frequency_cm-1": 981, "symmetry": "B2", "area_percent_of_strongest": "<1", "kinetic_energy_and_motion": "O 66%, P 34%; stretches P–O antisymmetrically"}, {"frequency_cm-1": 999, "symmetry": "A2", "area_percent_of_strongest": 58, "kinetic_energy_and_motion": "O 63%, P 36%; stretches P–O antisymmetrically"}, {"frequency_cm-1": 1004, "symmetry": "A1", "area_percent_of_strongest": 43, "kinetic_energy_and_motion": "O 65%, P 35%; stretches P–O antisymmetrically"}, {"frequency_cm-1": 1023, "symmetry": "A1", "area_percent_of_strongest": "<1", "kinetic_energy_and_motion": "O 62%, P 37%; stretches P–O antisymmetrically"}, {"frequency_cm-1": 1026, "symmetry": "A2", "area_percent_of_strongest": "<1", "kinetic_energy_and_motion": "O 62%, P 38%; stretches P–O antisymmetrically"}, {"frequency_cm-1": 1026, "symmetry": "B2", "area_percent_of_strongest": 100, "kinetic_energy_and_motion": "O 61%, P 39%; stretches P–O antisymmetrically"}, {"frequency_cm-1": 1029, "symmetry": "B1", "area_percent_of_strongest": 27, "kinetic_energy_and_motion": "O 60%, P 39%; stretches P–O antisymmetrically"}, {"frequency_cm-1": 1085, "symmetry": "B1", "area_percent_of_strongest": "<1", "kinetic_energy_and_motion": "O 100%; stretches P–O symmetrically"}, {"frequency_cm-1": 1093, "symmetry": "A2", "area_percent_of_strongest": "<1", "kinetic_energy_and_motion": "O 98%; stretches P–O symmetrically"}, {"frequency_cm-1": 1099, "symmetry": "B2", "area_percent_of_strongest": "<1", "kinetic_energy_and_motion": "O 96%; stretches P–O symmetrically"}, {"frequency_cm-1": 1117, "symmetry": "A1", "area_percent_of_strongest": 43, "kinetic_energy_and_motion": "O 99%; stretches P–O symmetrically"}, {"frequency_cm-1": 1160, "symmetry": "B2", "area_percent_of_strongest": "<1", "kinetic_energy_and_motion": "O 78%, P 21%; stretches P–O antisymmetrically"}, {"frequency_cm-1": 1183, "symmetry": "B1", "area_percent_of_strongest": "<1", "kinetic_energy_and_motion": "O 74%, P 24%; stretches P–O antisymmetrically"}, {"frequency_cm-1": 1219, "symmetry": "A2", "area_percent_of_strongest": 6, "kinetic_energy_and_motion": "O 69%, P 31%; stretches P–O antisymmetrically"}], "optical_modes_by_where_symmetry_allows_them": {"Raman": "21A2", "Raman and infrared": "20A1 + 20B1 + 20B2"}, "mean_electronic_permittivity": 3.85}, "structure": {"cell": {"a": 11.329, "b": 6.703, "c": 5.35}, "sites": [["Nb", "4a", 0.0624, 0.1676, 0], ["P", "4a", 0.154, 0.4716, 0.4895], ["O", "4a", 0.005, 0.017, 0.2723], ["O", "4a", 0.082, 0.6652, 0.5008], ["O", "4a", 0.1221, 0.3363, 0.7078], ["O", "4a", 0.1329, 0.3696, 0.2394], ["O", "4a", 0.2147, 0.0272, 0.0063]], "relaxed_in": "r²SCAN", "starting_structure": "a calculated one from the Materials Project"}, "ground_state": {"method": "r²SCAN", "program": "dft", "energy_above_hull_meV_per_atom": 0, "magnetic_order": "none"}, "notes_on_the_results": {"notes": ["Its lines under 50 cm⁻¹ aren't counted among the strongest, in the shares or in the efficiencies. They lie close to the laser's own line, and their areas go nearly as the inverse square of an unsure frequency. As calculated, and in percent of the strongest line above 50 cm⁻¹, the area is 17 at 48 cm⁻¹.", "The line at 369 cm⁻¹ is 66% as strong as the strongest, so the calculation's error could make them change places.", "In the vibration at 1026 cm⁻¹, with the largest move of an atom taken as 0.1 Å, the first-order changes of length include −0.17 to +0.17 Å for P–O (1.52 to 1.54 Å long) and −0.10 to +0.10 Å for Nb–O (1.89 to 2.04 Å long, and changing most at 2.04).", "For the three strongest lines above 50 cm⁻¹, the sites with at least 15% of the kinetic energy are: P (39%), O3 (32%) and O4 (29%) in the B2 line at 1026 cm⁻¹; Nb (70%) in the A1 line at 369 cm⁻¹; O2 (48%) and P (36%) in the A2 line at 999 cm⁻¹. An element's sites are numbered in the structure's order.", "With a least direct gap of only 2.92 eV in r²SCAN, the Raman strengths are rough, and in our test a gap of 1.2 eV gave ZnO the wrong strongest line. They grow fast as a gap narrows, so any error in the gap shows in them, and a laser of 2.33 eV that is near the real gap, or above it, gives other strengths, by resonance.", "Polar modes are given at their transverse frequencies, with only the Raman area that is scattered within about 15 cm⁻¹ of those. Their longitudinal and oblique waves scatter at other frequencies, up to 1234 cm⁻¹, and are left out of the lines, the total and the shares."]}, "run_times": {"this_property": ["r²SCAN DFPT Γ-point phonons, permittivity and Born charges with their ground state (28 atoms, 40 k-points, further k-points of its own for the field's response): 1.8 min on 16 vCPUs (AMD EPYC).", "r²SCAN DFPT Raman tensors and χ⁽²⁾ with their ground state (28 atoms, 40 k-points, 105-point k-mesh for the density and further k-points of its own for the field's response): 4.8 min on 16 vCPUs (Intel Xeon).", "Together these used 1.8 vCPU-hours."]}}